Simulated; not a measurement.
{"formula": "SbTe3", "space_group": "Pmmm", "property": "optical response and colour of a metal", "method": {"name": "r²SCAN+rVV10", "program": "dft", "known_error": "In our tests on 21 metals, its reflectance near 633 nm missed the measured one by 4 percentage points in the median, but by 19 to 28 in copper, TiN and AuAl₂, and in an earlier test by 38 in VN."}, "notes": ["The spectrum is that of independent particles, without local fields or spin–orbit coupling. The free electrons' damping isn't calculated, but taken as 0.1 eV. The transitions between bands are smeared by 0.1 eV, and their lifetimes, which would smooth peaks and dips, are left out.", "A reflectance is a flat surface's at normal incidence, and the colour is that of its mirror reflection in daylight. They and ε are means over polarisations. The film is free-standing and has that mean ε, and the sunlight is AM1.5G. The sphere is far smaller than the wavelength, and a value for a range is a mean over photon energy.", "The lowest plasmon is taken as the first energy at which ε₁ rises through zero with an ε₂ under 2, or under 5 if that zero is sharp. The strongest peak of energy loss can lie far higher."], "structure": {"cell": {"a": 3.065, "b": 4.308, "c": 9.506}, "sites": [["Sb", "1a", 0, 0, 0], ["Te", "1c", 0, 0, 0.5], ["Te", "2r", 0, 0.5, 0.233]], "relaxed_in": "r²SCAN+rVV10", "starting_structure": "a calculated one from the Alexandria database"}, "values": {"unscreened_plasma_energy_of_free_electrons_eV": 8.1, "least_unscreened_plasma_energy_over_polarisations_eV": 6.58, "polarisation_of_plasmon_and_onset": "along a", "lowest_plasmon_eV": 5.32, "interband_onset_eV": null, "reflectance_percent": {"450 nm": 89, "550 nm": 90, "633 nm": 89, "650 nm": 89}, "permittivity_at_633_nm": {"ε1": -33, "ε2": 12}, "interband_ε2": {"0.5 eV": 151, "0.75 eV": 51, "1 eV": 37, "1.25 eV": 32, "1.5 eV": 29, "2 eV": 10, "3 eV": 2.7, "5 eV": 0.78}, "plasmonic_quality_−ε1/ε2_at_633_nm": 2.7, "colour_CIELAB": {"L*": 96, "a*": 0, "b*": 0, "C*": 0}, "sunlight_absorbed_by_an_opaque_piece_percent": 11, "daylight_through_a_10_nm_film_percent": 22, "width_of_hyperbolic_range_eV": 0.01, "absorption_of_a_small_sphere_in_water_um2_per_um3": {"400 to 700 nm": 5.4, "700 to 1350 nm": 1.4}, "mean_interband_ε2_from_800_to_2500_nm": 50}, "ground_state": {"method": "r²SCAN+rVV10", "program": "dft", "energy_above_hull_meV_per_atom": 112, "magnetic_order": "none"}, "notes_on_the_results": {"notes": ["The free electrons' plasma energy is 8.10 eV (9.5 along a, 6.6 along b and 8.0 along c). The plasmon is given for light polarised along a, where the crystal conducts best. With the transitions between bands, the lowest plasmon lies at 5.32 eV, where that polarisation's ε₁ rises through zero and ε₂, with the free electrons' part, is 0.44. By axis, the lowest plasmons are: 5.32 eV along a, 5.43 eV along b and 5.82 eV along c.", "Up to 8 eV, the mean ε₂ of the transitions between bands has local peaks of 1.7 at 4.2 eV and 7.7 at 6.8 eV. For light polarised along a, the ε₂ of the transitions between bands is already over 1 at 0.3 eV, the lowest energy that is looked at, so no onset is given. But it falls under 1 higher up. Counting only energies below 5 eV, it stays there longest from 2.74 eV, and that stretch ends at 5.88 eV. A clear window, in which it stays under 1 just above the plasmon, is looked for only where the plasmon lies under 5 eV.", "At 633 nm, by axis, ε is −35 + 3.8i along a, −29 + 15i along b and −34 + 18i along c. Depending on the polarisation, it reflects 96% along a, 85% along b and 86% along c, a contrast of 11 points.", "Between 0.5 and 5 eV, a small sphere of it in water absorbs with its most prominent peak at 4.43 eV, where its cross-section for each volume is 559 μm² per μm³ and ε is −3.5 + 0.36i for the polarisation that absorbs most. The sphere's plasmon needs ε₁ near −3.5 and a small ε₂.", "From 6.71 eV to 7.50 eV, ε₁ is negative for one polarisation and positive for another, and that is the widest of several such stretches. But to count as hyperbolic it has to be larger in size than ε₂ in both, and no such range is 0.05 eV wide. Within that stretch it comes nearest at 6.94 eV, where ε is −2.9 + 7.9i along a, 0.58 + 8.5i along b and 1.8 + 4.8i along c.", "The remaining notes are on the crystal's structure and ground state.", "The crystal's relaxation began in space group P2/m with 4 atoms in the primitive cell, and ended within 0.03 Å of the higher symmetry of space group Pmmm."]}, "run_times": {"this_property": ["r²SCAN+rVV10 single point with independent-particle optics (4 atoms, 504 k-points, 35 empty bands, k·p interpolation between the k-points): 15 min on 4 vCPUs (AMD EPYC)."]}}